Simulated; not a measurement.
{"formula": "CsAgMoCl6", "space_group": "P312", "property": "band gap", "method": {"name": "HSE06, without phonons or spin–orbit coupling", "program": "dft", "known_error": "In our one test on a magnet of a 4d or 5d metal HSE06's gap was about 2 eV wider than the measured one, and in 44 magnetic insulators of 3d metals it missed by 0.7 eV on average."}, "notes": ["The least direct gap is taken within one spin.", "HSE06's band edges were sought on its k-mesh, at points where the ground state's bands lie at or near their edges, and where its own levels pointed to a narrower gap. So a place that symmetry doesn't fix is usually taken from those bands, and is only rough.", "An atomic sphere holds only a third to three quarters of a 4d or 5d ion's spin.", "Coordinates of k are in the reciprocal axes of the conventional cell.", "The remaining notes are on the crystal's structure and ground state.", "r²SCAN+U+rVV10 can choose the wrong magnetic order, or give one to a crystal that really has none."], "caution": "The crystal's structure or ground state is in some doubt; see the notes after the results.", "values": {"band_gap_eV": 1.17, "gap_type": "indirect", "valence_top_at": "K", "conduction_bottom_at": "Γ", "least_direct_gap_eV": 1.3, "least_direct_gap_at": "near k = (0, 0, 0.11)", "sizes_of_the_largest_moments_within_atomic_spheres_μB": {"Mo": 1.41}}, "structure": {"cell": {"a": 6.689, "c": 7.595}, "sites": [["Cs", "1a", 0, 0, 0], ["Ag", "1d", "1/3", "2/3", 0.5], ["Mo", "1f", "2/3", "1/3", 0.5], ["Cl", "6l", 0.3792, 0.0354, 0.6839]], "relaxed_in": "r²SCAN+U+rVV10 (U = 2.7 eV on Mo)", "starting_structure": "a calculated one from the Alexandria database"}, "ground_state": {"method": "r²SCAN+U+rVV10", "program": "dft", "energy_above_hull_meV_per_atom": 92, "band_gap_eV": 0.24, "magnetic_order": "ferromagnetic", "kind_of_order_is_decided_in_this_method": false}, "notes_on_the_results": {"notes": ["Both edges belong to the majority spin.", "The remaining notes are on the crystal's structure and ground state.", "The magnetic order is undecided, since the lowest states are too close to rank with confidence.", "The gap in r²SCAN+U+rVV10 may be too narrow, but a U on Mo or W can also open a gap in a crystal that is really a metal."]}, "run_times": {"this_property": ["HSE06 single point with band energies, 2 runs (9 atoms, 3×3×3 k-mesh, spin-polarised): 30 s (bands at 3 k-points) and 59 s (bands at 5 k-points) on 16 vCPUs (Intel Xeon)."]}}